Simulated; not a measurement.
{"formula": "CoRh5Ir6", "space_group": "Immm", "property": "plasma frequency and Fermi velocity", "method": {"name": "r²SCAN", "program": "The DFT code and BoltzTraP2 26.3.1", "known_error": "In our tests on 28 metals, its plasma frequencies missed the measured ones by 13% in the median and were mostly too high, most of all in the magnets Fe and FeSn, at 1.7 and 2.6 times the measured."}, "notes": ["The sums over the Fermi surface are at 300 K, without spin–orbit coupling. The plasma frequency is Drude's, unscreened. All electrons are taken to have one mean free path λ, which isn't calculated. Correlations that make electrons heavier are left out.", "These are the figures of the magnetic order that is given, and can change much with that order.", "The remaining notes are on the crystal's structure and ground state.", "r²SCAN puts the magnetic metals Cr, Fe and Co too low in energy beside many of their compounds, so one that has been made can seem unstable, most of all where that element is among its competing phases.", "r²SCAN can give a metal moments that are too large, or that the real one lacks, and can choose the wrong order."], "caution": "Some of these results are doubtful; see the notes after them.", "values": {"plasma_frequency_eV": 4.77, "rms_fermi_velocity_1e5_m_per_s": 3.27, "resistivity_times_mean_free_path_1e-16_ohm_m2": 7.85, "lowest_plasma_frequency_eV": 4.38, "highest_plasma_frequency_eV": 5.0, "resistivity_times_mean_free_path_along_best_axis_1e-16_ohm_m2": 7.25, "resistivity_times_mean_free_path_along_worst_axis_1e-16_ohm_m2": 8.85}, "structure": {"cell": {"a": 3.806, "b": 7.605, "c": 11.418}, "sites": [["Co", "2a", 0, 0, 0], ["Rh", "2d", 0.5, 0, 0.5], ["Rh", "4i", 0, 0, 0.3336], ["Rh", "4j", 0.5, 0, 0.1652], ["Ir", "4h", 0, 0.253, 0.5], ["Ir", "8l", 0, 0.2481, 0.1659]], "relaxed_in": "r²SCAN", "starting_structure": "a calculated one from the Alexandria database"}, "ground_state": {"method": "r²SCAN", "program": "dft", "energy_above_hull_meV_per_atom": 32, "magnetic_order": "antiferromagnetic", "kind_of_order_is_decided_in_this_method": false}, "notes_on_the_results": {"notes": ["The plasma frequency is 5.00 eV along a, 4.90 along b and 4.38 along c, with a root mean square of 4.77. On their own k-mesh, these sums have 1.12 states per eV and atom at the Fermi level.", "The resistivity times λ is 7.25 × 10⁻¹⁶ Ω m² along a, 7.61 along b and 8.85 along c, with a harmonic mean of 7.85.", "A check of the slopes at some points suggests that the interpolation makes the plasma frequency about 4% too low.", "The remaining notes are on the crystal's structure and ground state.", "The magnetic order is undecided, since the lowest states are too close to rank with confidence."]}, "run_times": {"this_property": ["r²SCAN single point with band energies, 96 runs (24 atoms, 270 k-points, spin-polarised): from 62 s (bands at 50 k-points) to 6.7 min (bands at 235 k-points) on 16 vCPUs, summing to 3.9 h.", "BoltzTraP2, band interpolation and Boltzmann transport, 5 runs (24 atoms): from 5 s (42 bands, 50 irreducible k-points) to 29 s (44 bands, 1,890 irreducible k-points) on 4 vCPUs (AMD EPYC), summing to 56 s.", "BoltzTraP2, band interpolation and Boltzmann transport, 2 runs (24 atoms, 44 bands): 3.0 min (5,112 irreducible k-points) and 11 min (10,592 irreducible k-points) on 32 vCPUs (AMD EPYC).", "Together these used 70 vCPU-hours."]}}